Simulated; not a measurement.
{"formula": "Pd5Ag4Au", "space_group": "P4/mmm", "property": "plasma frequency and Fermi velocity", "method": {"name": "r²SCAN", "program": "The DFT code and BoltzTraP2 26.3.1", "known_error": "In our tests on 28 metals, its plasma frequencies missed the measured ones by 13% in the median and were mostly too high, most of all in the magnets Fe and FeSn, at 1.7 and 2.6 times the measured."}, "notes": ["BoltzTraP2 interpolated the bands from 338 irreducible k-points. The sums over the Fermi surface are at 300 K, without spin–orbit coupling. The plasma frequency is Drude's, unscreened. All electrons are taken to have one mean free path λ, which isn't calculated. Correlations that make electrons heavier are left out."], "values": {"plasma_frequency_eV": 6.76, "rms_fermi_velocity_1e5_m_per_s": 8.54, "resistivity_times_mean_free_path_1e-16_ohm_m2": 9.88, "lowest_plasma_frequency_eV": 6.17, "highest_plasma_frequency_eV": 7.04, "resistivity_times_mean_free_path_along_best_axis_1e-16_ohm_m2": 8.58, "resistivity_times_mean_free_path_along_worst_axis_1e-16_ohm_m2": 14.2}, "structure": {"cell": {"a": 2.824, "c": 20.099}, "sites": [["Pd", "1a", 0, 0, 0], ["Pd", "2g", 0, 0, 0.1997], ["Pd", "2g", 0, 0, 0.3994], ["Ag", "2h", 0.5, 0.5, 0.0999], ["Ag", "2h", 0.5, 0.5, 0.2996], ["Au", "1d", 0.5, 0.5, 0.5]], "relaxed_in": "r²SCAN", "starting_structure": "a calculated one from the Alexandria database"}, "ground_state": {"method": "r²SCAN", "program": "dft", "energy_above_hull_meV_per_atom": 20, "magnetic_order": "none"}, "notes_on_the_results": {"notes": ["The plasma frequency is 7.04 eV in the ab plane and 6.17 along c, with a root mean square of 6.76. On their own k-mesh, these sums have 0.38 states per eV and atom at the Fermi level.", "The resistivity times λ is 8.58 × 10⁻¹⁶ Ω m² in the ab plane and 14.2 along c, with a harmonic mean of 9.88."]}, "run_times": {"this_property": ["r²SCAN single point with band energies (10 atoms, 288 k-points, bands at 70 k-points): 24 s on 4 vCPUs (AMD EPYC).", "r²SCAN single point with band energies, 4 runs (10 atoms, 288 k-points): from 12 s (bands at 155 k-points) to 26 s (bands at 320 k-points) on 16 vCPUs (AMD EPYC), summing to 79 s.", "BoltzTraP2, band interpolation and Boltzmann transport, 3 runs (10 atoms, 14 bands): from 25 s (155 irreducible k-points) to 30 s (70 irreducible k-points) on 4 vCPUs (AMD EPYC), summing to 80 s.", "Together these used 28 vCPU-minutes."]}}